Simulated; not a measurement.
{"formula": "SrZnOS", "space_group": "Cmc2_1", "property": "effective masses", "method": {"name": "r²SCAN without spin–orbit coupling or phonons, as the bare bands' conductivity masses, averaged over each edge's carriers at 300 K", "program": "The DFT code and BoltzTraP2 26.3.1", "known_error": "In our tests against HSE06 with spin–orbit coupling, r²SCAN's mean masses were 8% off for the electrons of 12 semiconductors and 13% off for the holes of nine, which were mostly too light."}, "notes": ["A carrier's mass is the harmonic mean over directions.", "The distance to the next band is the least at one k-point, among the states within 0.1 eV of the edge.", "The remaining notes are on the crystal's structure and ground state.", "The gap in r²SCAN is typically 20 to 30% too narrow, by our tests."], "structure": {"cell": {"a": 3.917, "b": 13.339, "c": 5.969}, "sites": [["Sr", "4a", 0, 0.1511, 0], ["Zn", "4a", 0, 0.4325, 0.076], ["O", "4a", 0, 0.4454, 0.4052], ["S", "4a", 0, 0.1664, 0.4978]], "relaxed_in": "r²SCAN", "starting_structure": "a calculated one from the Open Quantum Materials Database"}, "values": {"electron_mass_mₑ": 0.3, "electron_masses_by_direction_mₑ": {"along a": 0.24, "along b": 0.3, "along c": 0.4}, "electron_density_of_states_mass_mₑ": 0.3, "effective_density_of_conduction_states_at_300_K_per_cm3": 4.1e+18, "conduction_bottom_at": "Γ", "distance_to_the_next_conduction_band_eV": 1.48, "hole_mass_mₑ": 1.4, "hole_masses_by_direction_mₑ": {"along a": 0.97, "along b": 1.2, "along c": 2.8}, "hole_density_of_states_mass_mₑ": 2.0, "effective_density_of_valence_states_at_300_K_per_cm3": 7.3e+19, "valence_top_at": "Γ", "distance_to_the_next_valence_band_eV": 0.0}, "ground_state": {"method": "r²SCAN", "program": "dft", "energy_above_hull_meV_per_atom": 9, "magnetic_order": "none"}, "notes_on_the_results": {"notes": ["The remaining notes are on the crystal's structure and ground state.", "The crystal lies 9 meV per atom above another structure of this formula, one from OQMD in space group P6_3mc."]}, "run_times": {"this_property": ["r²SCAN single point with band energies, 3 runs (8 atoms, 60 k-points): from 6 s (bands at 1 k-point) to 16 s (bands at 80 k-points) on 4 vCPUs (AMD EPYC), summing to 36 s.", "r²SCAN single point with band energies, 4 runs (8 atoms, 60 k-points): from 7 s (bands at 214 k-points) to 10 s (bands at 320 k-points) on 16 vCPUs (AMD EPYC), summing to 33 s.", "BoltzTraP2, band interpolation and Boltzmann transport (8 atoms, 5 bands, 600 irreducible k-points): 32 s on 4 vCPUs (AMD EPYC).", "Together these used 13 vCPU-minutes."]}}